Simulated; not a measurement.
{"formula": "Zn2ScAsO6", "space_group": "C2/c", "property": "orbital make-up of the electronic states", "method": {"name": "r²SCAN, with Löwdin's projections of the states", "program": "our DFT code", "known_error": "In our tests on 61 crystals, our DFT code and VASP agreed within 0.05 eV on a centre and 1 point on a share nine times in ten, but another choice of orbitals often changes a share by 10 to 60% of itself, and typically moves a centre by 0.1 eV, or by 0.3 for an early metal's d and 0.7 for a metal's p."}, "notes": ["Our DFT code projects the states on free atoms' orbitals, made orthogonal by Löwdin's method, and our own script averages over energy, so counts and shares are approximate.", "A shell's centre is the mean energy of the middle 80% of its filled states, over all its element's atoms, and its marks are the means around their 10% and 90% points. Its count includes its share of the bonds, so a formally empty shell has one too.", "What a shell has below the lowest energy that is counted, as in the 2s bands of N, O and F, is left out, so its count can be short.", "In our tests against measurement (in arXiv:1505.05245 and arXiv:2007.11150), r²SCAN put the d states of Zn and Cd 1.6 to 3.2 eV too high.", "Energies are from the valence-band top, and states are counted down to −12 eV, or −17 for Zn 3d and As 4s. A shell may have gaps between its marks, so its centre is a mean and needn't be a level. Weight in a distant band can pull a mark far out, and the centre too.", "The shares of the highest filled and the lowest empty state are means over any states that are degenerate with them. Those within 0.3 eV can differ, since a flatter band nearby can outweigh that state.", "The d shell of Sc is wide enough to take in part of the neighbours' states, so its weight in the filled states can be too high.", "The remaining notes are on the crystal's structure and ground state.", "The gap in r²SCAN is typically 20 to 30% too narrow, by our tests."], "caution": "Some of these results are doubtful; see the notes after them.", "structure": {"cell": {"a": 9.405, "b": 8.926, "c": 5.298, "beta": 97.2}, "sites": [["Zn", "8f", 0.1794, 0.0943, 0.295], ["Sc", "4e", 0, 0.4072, 0.25], ["As", "4e", 0, 0.7702, 0.25], ["O", "8f", 0.1019, 0.2495, 0.0615], ["O", "8f", 0.1092, 0.3991, 0.6298], ["O", "8f", 0.1235, 0.0995, 0.6406]], "relaxed_in": "r²SCAN", "starting_structure": "a calculated one from the Alexandria database"}, "values": {"filled_shells": {"Zn 3d": {"electrons_per_atom": 9.9, "centre_eV": -4.16, "lower_mark_eV": -5.3, "upper_mark_eV": -1.9}, "Sc 3d": {"electrons_per_atom": 1.2, "centre_eV": -2.81, "lower_mark_eV": -5.6, "upper_mark_eV": -0.9}, "As 4s": {"electrons_per_atom": 0.6, "centre_eV": -9.33, "lower_mark_eV": -9.5, "upper_mark_eV": -6.9}, "As 4p": {"electrons_per_atom": 1.1, "centre_eV": -5.41, "lower_mark_eV": -6.2, "upper_mark_eV": -3.0}, "O 2p": {"electrons_per_atom": 5.1, "centre_eV": -2.53, "lower_mark_eV": -5.9, "upper_mark_eV": -0.4}}, "shares_within_0.3_eV_of_the_valence_band_top_percent": {"O 2p": 89, "Zn 3d": 8, "Sc 3d": 1, "the rest": 2}, "shares_within_0.3_eV_of_the_conduction_band_bottom_percent": {"O 2p": 18, "As 4s": 17, "Sc 3d": 7, "the rest": 57}, "shares_of_the_highest_filled_state_percent": {"O 2p": 92, "Zn 3d": 7, "the rest": 1}, "shares_of_the_lowest_empty_state_percent": {"As 4s": 16, "O 2p": 15, "Sc 3d": 6, "the rest": 62}}, "ground_state": {"method": "r²SCAN", "program": "our DFT code", "energy_above_hull_meV_per_atom": 70, "magnetic_order": "none"}, "notes_on_the_results": {"notes": ["The rest of the states lies in shells that aren't named, such as most elements' outer s, or in no orbital, as between the atoms. At the conduction-band bottom it is so large that the named shells are a poor description. Most metals' empty p shells aren't projected on, so their neighbours' counts and shares take in part of that weight."]}, "run_times": {"this_property": ["Our DFT code, r²SCAN single point with density of states (20 atoms, 80 k-points, 891-point k-mesh for the density of states): 30 s on 16 vCPUs (AMD EPYC)."]}}